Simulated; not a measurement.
{"formula": "YCo6Zn6", "space_group": "Immm", "property": "electric field gradients and quadrupole couplings", "method": {"name": "r²SCAN", "program": "dft", "known_error": "In our tests on 74 crystals, none a known magnet or with a U, 83 quadrupole couplings lay typically 10% from the measured ones, but small ones can be far off, and in four salts with nearly degenerate d orbitals Fe's Mössbauer splittings were mostly 1.6 to 3 times too large."}, "notes": ["The gradients are for atoms at rest. Vzz is the tensor's principal value of largest size. A coupling is the size of eQVzz/h, for the isotope's tabulated quadrupole moment Q (Stone, IAEA, INDC(NDS)-0833, 2021). A site's number counts its element's sites in the structure's order.", "The gradients are those of the magnetic state, whose order, uneven filling of the orbitals or slight distortion can give a site a gradient or an asymmetry that the structure's symmetry forbids. Where it makes a site's atoms differ, the largest is given. An NQR line leaves out the hyperfine field of that order, which would split it.", "The remaining notes are on the crystal's structure and ground state.", "r²SCAN puts the magnetic metals Cr, Fe and Co too low in energy beside many of their compounds, so one that has been made can seem unstable, most of all where that element is among its competing phases.", "r²SCAN can give a metal moments that are too large, or that the real one lacks, and can choose the wrong order."], "caution": "Some of these results are doubtful; see the notes after them.", "structure": {"cell": {"a": 4.86, "b": 8.466, "c": 8.541}, "sites": [["Y", "2a", 0, 0, 0], ["Co", "4j", 0.5, 0, 0.2385], ["Co", "8k", 0.25, 0.25, 0.25], ["Zn", "4g", 0, 0.35, 0], ["Zn", "4h", 0, 0.2963, 0.5], ["Zn", "4i", 0, 0, 0.3365]], "relaxed_in": "r²SCAN", "starting_structure": "a calculated one from the Alexandria database"}, "values": {"sites": {"Y": {"Vzz_1e21_V_per_m2": -3.04, "asymmetry": 0.86}, "Co1": {"Vzz_1e21_V_per_m2": -1.12, "asymmetry": 0.14, "Vzz_axis": "along a", "isotope": "59Co", "quadrupole_coupling_size_MHz": 11.4, "highest_NQR_line_MHz": 2.43}, "Co2": {"Vzz_1e21_V_per_m2": -1.39, "asymmetry": 0.69, "Vzz_axis": "at 62° to its shortest bond (to Co)", "isotope": "59Co", "quadrupole_coupling_size_MHz": 14.1, "highest_NQR_line_MHz": 2.88}, "Zn1": {"Vzz_1e21_V_per_m2": -7.98, "asymmetry": 0.25, "isotope": "67Zn", "quadrupole_coupling_size_MHz": 23.5, "highest_NQR_line_MHz": 6.97}, "Zn2": {"Vzz_1e21_V_per_m2": -9.39, "asymmetry": 0.27, "isotope": "67Zn", "quadrupole_coupling_size_MHz": 27.7, "highest_NQR_line_MHz": 8.19}, "Zn3": {"Vzz_1e21_V_per_m2": 8.08, "asymmetry": 0.22, "isotope": "67Zn", "quadrupole_coupling_size_MHz": 23.8, "highest_NQR_line_MHz": 7.08}}}, "ground_state": {"method": "r²SCAN", "program": "dft", "energy_above_hull_meV_per_atom": 22, "magnetic_order": "ferromagnetic"}, "notes_on_the_results": {"notes": ["At Co2, a coarser mesh of k-points changes the gradient by 5%.", "By Löwdin's projections, Co1's d orbitals hold 7.87 electrons, and dxy + dx²−y² − (dxz + dyz)/2 − dz² is −0.08, with z along the axis of Vzz; Co2's d orbitals hold 7.90 electrons, and dxy + dx²−y² − (dxz + dyz)/2 − dz² is −0.10, with z along the axis of Vzz. These counts move charge from anions to cations, so they compare only between sites with like neighbours, and to about 0.03 electron. A positive imbalance makes Vzz more positive, but uneven p orbitals, which aren't counted, often outweigh it.", "At Y, Zn1, Zn2 and Zn3, a coarser mesh of k-points may change the gradient by up to a quarter, or by 0.04 × 10²¹ V/m² where it is small.", "Where the asymmetry is near 1, Vzz's sign and axis say little."]}, "run_times": {"this_property": ["r²SCAN single point with electric field gradients, 2 runs (13 atoms, spin-polarised): 49 s (500 k-points) and 78 s (1,215 k-points) on 16 vCPUs (AMD EPYC).", "r²SCAN single point (13 atoms, 600 k-points, spin-polarised): 55 s on 16 vCPUs (AMD EPYC).", "Together these used 49 vCPU-minutes."]}}